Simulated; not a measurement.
{"formula": "GeMoO4", "space_group": "I4_1md", "property": "magnetic ground state among collinear orders", "method": {"name": "r²SCAN", "program": "dft", "known_error": "On oxides and halides that come out as metals without a U in our tests, it told rightly whether a magnet has a net moment or is an antiferromagnet in 25 of 44, and gave moments to 32 of 38 that have no magnetic order. Its competing phases and elements may have used any of our builds. Put on one zero, their energies agreed within 0.13 meV per atom in nine of ten, but about one magnetic run in fifty ended in another state."}, "notes": ["The moments are spins alone, and a site's is that within a sphere whose radius is about 0.4 of its atom's shortest bond. That holds only a third to three quarters of a 4d or 5d ion's spin.", "The polarisation is averaged over about 0.1 eV.", "Without a U, r²SCAN can turn an insulating oxide or halide with moments into a metal.", "r²SCAN can give a metal moments that are too large, or that the real one lacks, and can choose the wrong order."], "caution": "Some of these results are doubtful; see the notes after them.", "structure": {"cell": {"a": 6.395, "c": 6.098}, "sites": [["Ge", "4a", 0, 0, 0], ["Mo", "4a", 0, 0, 0.4977], ["O", "8b", 0, 0.3047, 0.016], ["O", "8b", 0, 0.3077, 0.4873]], "relaxed_in": "r²SCAN", "starting_structure": "a calculated one from the Alexandria database"}, "values": {"magnetic_order": "ferromagnetic", "kind_of_order_is_decided_in_this_method": true, "net_moment_μB_per_formula_unit": 2.0, "magnetisation_T": 0.37, "site_moments_μB": {"Mo": 1.09}, "spin_polarisation_at_fermi_level_percent": 100, "whole_band_gap_of_the_insulating_spin_eV": 2.7, "list_of_orders": [{"order": "parallel spins", "energy_meV_per_magnetic_atom": 0}, {"order": "spins opposed in 1/4 of the Mo–Mo pairs at 3.54 Å, half at 5.45 Å and 3/4 at 7.31 Å", "energy_meV_per_magnetic_atom": 13.3}, {"order": "spins opposed in 1/4 of the Mo–Mo pairs at 3.54 Å, half at 5.45 Å and half at 7.31 Å", "energy_meV_per_magnetic_atom": 16.3}, {"order": "spins opposed in half of the Mo–Mo pairs at 3.54 Å, half at 5.45 Å and half at 7.31 Å", "energy_meV_per_magnetic_atom": 46}, {"order": "spins opposed in all of the Mo–Mo pairs at 3.54 Å, none at 5.45 Å and all at 7.31 Å", "energy_meV_per_magnetic_atom": 125}]}, "ground_state": {"method": "r²SCAN", "program": "dft", "energy_above_hull_meV_per_atom": 83}, "notes_on_the_results": {"notes": ["By their coarse meshes of k-points, the list's energies can be several meV off.", "This is the lowest state found from eight collinear starts. The list's distances and energies, per Mo, are from rougher runs with fewer k-points, on the structure relaxed from parallel spins. With the two compared states relaxed and with the full k-points, the best other state lies 9.3 meV per Mo higher. The list leaves out further states, from +79 up.", "It is a half-metal, with its gap in the minority spin."]}}